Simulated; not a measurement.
{"formula": "Sc3Ni4Ga2", "space_group": "C2/m", "property": "Bader charges", "method": {"name": "r²SCAN, with Bader's analysis of the density", "program": "our DFT code", "known_error": "In our tests on over 100 crystals, our DFT code's and VASP's mean charges of an element differed by 0.01 e in the median, and by about 0.3 e at most, in perchlorates, where our DFT code's match a calculation with all the electrons."}, "notes": ["Sites are numbered by element in the order of the structure's list, and are given only where an element's atoms differ by 0.05 e or more.", "A Bader charge is not an oxidation state: in a salt it's usually smaller, and in an alloy it also counts how the atoms share the space.", "Our own script averages the atoms' charges, and gives any maximum of the density on a bond between two like atoms of a non-metal or metalloid to those atoms.", "Electrons between the atoms, as in an electride, count as an atom's unless the density has a maximum there."], "values": {"mean_charges_e": {"Sc": 1.53, "Ni": -0.99, "Ga": -0.32}, "charges_of_unlike_sites_e": {"Sc1": 1.6, "Sc2": 1.5, "Ni1": -1.1, "Ni2": -0.87}, "mean_basin_volumes_Å3": {"Sc": 11.4, "Ni": 17.4, "Ga": 17.4}}, "structure": {"cell": {"a": 8.794, "b": 4.041, "c": 7.824, "beta": 95.2}, "sites": [["Sc", "2a", 0, 0, 0], ["Sc", "4i", 0.3706, 0, 0.6112], ["Ni", "4i", 0.0795, 0, 0.6328], ["Ni", "4i", 0.2769, 0, 0.9115], ["Ga", "4i", 0.3236, 0, 0.2188]], "relaxed_in": "r²SCAN", "starting_structure": "a calculated one from the Alexandria database"}, "ground_state": {"method": "r²SCAN", "program": "our DFT code", "energy_above_hull_meV_per_atom": 73, "magnetic_order": "none"}, "run_times": {"this_property": ["Our DFT code, r²SCAN single point with Bader charges (9 atoms, 675 k-points): 16 s on 16 vCPUs (AMD EPYC)."]}}